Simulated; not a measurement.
{"material": "amorphous SiO₂/largely crystalline HfO₂ with an oxide layer of 75% Be and 25% Li", "family": "dipole layers between amorphous silica and largely crystalline hafnia", "design": {"dopant": "Li", "codopant": "Be", "share": 75}, "added_cations_1e14_per_cm2": {"Be": 5.44, "Li": 1.81}, "method": "Learned potentials made this structure. NEP89 quenched the two films, and PET-MAD relaxed them, and then, with every mass set to 25 u, melted the middle of the stack at 5000 K, held it at 3200 K for 4.5 ps, cooled it to 1400 K in 9 ps and then to 100 K, and relaxed it. r²SCAN at 500 eV (PAW, Γ point, dipole correction) then relaxed it for up to 12 steps, towards 0.12 eV/Å. Atoms tagged 0 stayed where the potentials put them, and those tagged 2 moved as one body. The undoped stacks' and crystalline oxides' values were calculated beforehand in the DFT code, with the same PAW files. A threshold shift is the vacuum step of a blank, which is the same stack with a layer of HfO₂, less this stack's.", "check_against_measurements": "This method missed its check: for six elements, differences between mean shifts were 0.32 V off, where 0.25 was allowed and predicting no change gives 0.44. That supports a large change's direction, and not its size. The other quantities are unchecked. No measured shift was compared for Be. No measured shift was compared for Li.", "limits": "There is no silicon channel, gate metal or fixed charge, and the layer was put at the interface by hand. The potentials have no explicit long-range electrostatics. PET-MAD's energies favour large dipoles more than r²SCAN's do, so it probably exaggerates differences between layers. The slab's free faces can set its gap. The melt's height is fixed by an assumed volume for each oxide, which the added thickness mostly repeats.", "note": "This is one small glass. Its step scatters from glass to glass by 0.6 to 1.2 V, depending on the layer, so only the mean of many is a prediction. A state's shares are as the DFT code divides it among the atoms, and another division would give other shares.", "zero_of_the_shifts": "The blank only adds HfO₂ to HfO₂, which should shift nothing, yet its vacuum step lies 0.26 ± 0.05 V from that of the stack with no layer, for an unknown cause. So the zero of these shifts is unsure by about that much, and those from the blank were mostly more negative than the measured ones. This layer's mean shift is negative from the blank and positive from the stack with no layer, so the calculation doesn't show which way it moves a threshold.", "threshold_shift_of_all_cells_V": {"mean": -0.21, "standard_error": 0.079, "cells": 128, "mean_from_the_stack_with_no_layer": 0.055}, "r2SCAN": {"vacuum_step_hafnia_less_silica_eV": -2.206, "slab_gap_eV": 3.624, "highest_filled_state_shares": {"Si": 0.03, "O": 0.94, "Hf": 0.0, "Be": 0.03, "Li": 0.0}, "lowest_empty_state_shares": {"Si": 0.0, "O": 0.38, "Hf": 0.61, "Be": 0.0, "Li": 0.0}, "threshold_shift_V": 0.601, "largest_force_left_eV_per_angstrom": 0.076, "dopants": {"Be": {"effective_coordination_number": 3.33, "oxygen_bond_angstrom": 1.595, "share_of_its_oxygens_on_Si": 0.56, "share_of_its_oxygens_on_Hf": 0.72}, "Li": {"effective_coordination_number": 3.39, "oxygen_bond_angstrom": 1.967, "share_of_its_oxygens_on_Si": 0.29, "share_of_its_oxygens_on_Hf": 1.0}}, "Si_O_Si_bridges": 39, "oxygens_on_one_Si": 18, "O_O_bonds": 0}, "structure_from_the_learned_potentials": {"cell_angstrom": [10.5, 10.5, 28.0], "elements": "Si Si O O Si O O Si O Si Si Si O O O O Si Si O O O O Si O O O O O Si O Si O O O O O Si O Si O Si O O O O O O O O O Si O Si Si Si Si O Si O O O O O Si Si O O O O O O Si O Hf O Hf O O O O O O O O O Hf O Hf Hf O O O O O O Hf Hf O Hf Hf O O O O O O Hf Hf O Hf Hf Hf O O Hf O Hf O O Hf O Hf O O Hf Hf O Hf O O O O O O Hf O O O O Hf O Hf O O Be Be Be Be O O O Be Li O O Be O O Li", "tags": "011000010001101000101101010110100101011010111000000101110001111011010101222121111121211212211212111121122221112122212222222212112221112211221111111111111111111", "positions_angstrom": [[4.136, 7.156, 6.508], [9.708, 7.23, 13.92], [7.719, 2.99, 11.45], [8.192, 3.64, 8.827], [0.783, 10.255, 6.16], [3.46, 0.611, 9.193], [5.888, 6.121, 8.727], [5.791, 7.853, 11.706], [10.328, 5.417, 8.105], [1.398, 2.364, 6.654], [1.23, 7.497, 6.08], [7.451, 7.319, 16.215], [8.531, 7.544, 15.025], [1.045, 3.868, 6.23], [2.696, 2.81, 10.338], [9.166, 0.664, 9.026], [3.33, 0.616, 7.585], [4.938, 7.411, 9.124], [5.394, 6.909, 12.936], [4.761, 0.127, 7.046], [0.488, 0.667, 14.798], [0.196, 5.12, 16.867], [5.347, 4.935, 7.705], [3.235, 0.606, 11.84], [4.253, 4.158, 8.614], [0.575, 2.408, 17.658], [7.31, 9.97, 7.262], [1.28, 6.289, 10.058], [8.678, 6.842, 10.928], [4.71, 5.647, 6.389], [8.69, 3.706, 10.353], [0.608, 2.029, 8.035], [0.932, 1.259, 5.525], [1.064, 0.752, 10.302], [3.703, 7.352, 8.067], [3.738, 5.088, 11.12], [5.804, 9.42, 7.33], [5.271, 2.918, 10.642], [0.156, 4.521, 15.324], [8.168, 1.87, 6.88], [10.457, 1.567, 9.448], [9.794, 10.191, 6.757], [8.314, 0.989, 14.346], [5.973, 1.638, 12.89], [3.774, 5.455, 13.929], [0.265, 6.257, 5.636], [1.03, 7.616, 7.709], [5.348, 8.243, 6.262], [2.071, 10.156, 7.179], [5.714, 8.797, 8.834], [7.937, 3.423, 7.253], [10.056, 2.842, 10.365], [8.584, 0.428, 7.504], [2.63, 1.174, 10.465], [3.987, 3.779, 10.16], [2.538, 4.358, 13.664], [6.418, 3.913, 7.076], [10.377, 4.962, 6.543], [2.784, 7.264, 5.652], [4.562, 7.522, 10.662], [9.258, 7.218, 12.392], [8.79, 5.235, 10.819], [9.039, 1.133, 16.582], [0.256, 6.779, 8.874], [6.194, 2.964, 11.954], [7.169, 7.411, 10.962], [2.973, 2.084, 6.956], [9.475, 7.464, 9.64], [0.846, 8.879, 5.309], [1.634, 4.784, 12.448], [8.918, 4.305, 6.298], [9.683, 1.521, 15.103], [3.533, 0.346, 22.627], [10.153, 7.343, 21.163], [6.019, 2.094, 20.863], [3.379, 5.653, 18.638], [6.017, 5.593, 20.87], [7.335, 0.731, 18.387], [2.11, 0.015, 18.515], [7.241, 3.273, 17.83], [4.133, 8.759, 16.615], [3.348, 8.727, 13.899], [0.768, 9.092, 20.871], [1.698, 4.102, 15.034], [0.765, 5.594, 20.876], [0.628, 7.222, 17.358], [5.738, 9.406, 12.062], [2.24, 2.094, 22.255], [5.701, 1.985, 18.425], [8.781, 3.842, 22.632], [8.742, 2.099, 20.667], [6.159, 10.26, 14.537], [2.246, 7.35, 18.466], [3.495, 2.101, 20.671], [10.066, 0.38, 19.039], [10.152, 3.843, 21.16], [2.128, 2.041, 18.813], [1.987, 4.175, 18.758], [4.022, 2.138, 15.619], [9.024, 2.072, 18.443], [6.018, 9.092, 20.868], [10.035, 7.242, 18.941], [9.8, 3.878, 19.069], [3.493, 9.091, 20.674], [3.531, 3.843, 22.629], [8.739, 5.592, 20.675], [2.239, 5.592, 22.26], [3.701, 9.031, 18.499], [3.616, 2.298, 17.547], [1.61, 9.424, 15.046], [2.239, 9.092, 22.258], [7.251, 0.118, 16.224], [8.782, 0.346, 22.622], [8.78, 7.343, 22.633], [7.488, 9.092, 22.256], [4.122, 5.649, 16.816], [10.156, 0.344, 21.154], [6.34, 3.842, 22.681], [3.49, 5.592, 20.673], [7.49, 2.094, 22.252], [3.53, 7.342, 22.628], [4.906, 0.344, 21.157], [6.342, 0.345, 22.681], [1.09, 3.842, 22.687], [4.017, 7.267, 15.223], [7.488, 5.592, 22.258], [7.395, 8.768, 16.978], [6.06, 4.89, 17.047], [1.093, 0.344, 22.681], [1.09, 7.345, 22.691], [6.34, 7.344, 22.684], [3.614, 3.094, 13.811], [4.784, 0.247, 19.056], [0.568, 9.209, 16.901], [4.902, 3.843, 21.156], [8.742, 9.089, 20.673], [5.017, 4.084, 18.857], [4.719, 7.318, 19.066], [0.768, 2.095, 20.868], [4.903, 7.341, 21.157], [5.487, 3.752, 15.492], [4.408, 10.317, 13.207], [7.753, 6.076, 17.251], [0.272, 8.428, 14.039], [4.712, 5.584, 12.429], [2.026, 5.505, 11.115], [4.917, 4.174, 14.094], [0.625, 10.157, 18.156], [9.786, 3.162, 15.089], [10.19, 5.742, 14.393], [6.035, 6.734, 15.678], [6.976, 0.758, 13.65], [7.849, 9.366, 19.024], [5.664, 1.32, 16.504], [3.237, 0.522, 14.909], [0.522, 4.021, 18.068], [2.039, 7.361, 15.716], [5.755, 4.307, 12.783], [8.862, 5.655, 18.82]]}, "structure_after_r2SCAN": {"cell_angstrom": [10.5, 10.5, 28.0], "elements": "Si Si O O Si O O Si O Si Si Si O O O O Si Si O O O O Si O O O O O Si O Si O O O O O Si O Si O Si O O O O O O O O O Si O Si Si Si Si O Si O O O O O Si Si O O O O O O Si O Hf O Hf O O O O O O O O O Hf O Hf Hf O O O O O O Hf Hf O Hf Hf O O O O O O Hf Hf O Hf Hf Hf O O Hf O Hf O O Hf O Hf O O Hf Hf O Hf O O O O O O Hf O O O O Hf O Hf O O Be Be Be Be O O O Be Li O O Be O O Li", "tags": "011000010001101000101101010110100101011010111000000101110001111011010101222121111121211212211212111121122221112122212222222212112221112211221111111111111111111", "positions_angstrom": [[4.136, 7.156, 6.508], [9.692, 7.344, 13.866], [7.704, 3.027, 11.443], [8.192, 3.64, 8.827], [0.783, 10.255, 6.16], [3.46, 0.611, 9.193], [5.888, 6.121, 8.727], [5.8, 7.89, 11.673], [10.328, 5.417, 8.105], [1.398, 2.364, 6.654], [1.23, 7.497, 6.08], [7.412, 7.451, 16.167], [8.521, 7.629, 14.995], [1.045, 3.868, 6.23], [2.677, 2.824, 10.321], [9.166, 0.664, 9.026], [3.33, 0.616, 7.585], [4.938, 7.411, 9.124], [5.418, 6.955, 12.912], [4.761, 0.127, 7.046], [0.488, 0.806, 14.792], [0.138, 5.233, 16.804], [5.347, 4.935, 7.705], [3.229, 0.638, 11.82], [4.253, 4.158, 8.614], [0.485, 2.556, 17.612], [7.31, 9.97, 7.262], [1.283, 6.312, 10.049], [8.67, 6.87, 10.893], [4.71, 5.647, 6.389], [8.693, 3.728, 10.348], [0.608, 2.029, 8.035], [0.932, 1.259, 5.525], [1.054, 0.756, 10.299], [3.703, 7.352, 8.067], [3.726, 5.106, 11.099], [5.804, 9.42, 7.33], [5.249, 2.928, 10.641], [0.136, 4.638, 15.263], [8.168, 1.87, 6.88], [10.45, 1.574, 9.444], [9.794, 10.191, 6.757], [8.32, 1.075, 14.262], [5.945, 1.696, 12.894], [3.738, 5.539, 13.873], [0.265, 6.257, 5.636], [1.03, 7.616, 7.709], [5.348, 8.243, 6.262], [2.071, 10.156, 7.179], [5.714, 8.797, 8.834], [7.937, 3.423, 7.253], [10.047, 2.845, 10.373], [8.584, 0.428, 7.504], [2.614, 1.188, 10.444], [3.97, 3.786, 10.151], [2.506, 4.437, 13.614], [6.418, 3.913, 7.076], [10.377, 4.962, 6.543], [2.784, 7.264, 5.652], [4.552, 7.535, 10.659], [9.233, 7.307, 12.346], [8.798, 5.26, 10.812], [8.981, 1.31, 16.512], [0.256, 6.779, 8.874], [6.18, 3.012, 11.943], [7.156, 7.424, 10.91], [2.973, 2.084, 6.956], [9.473, 7.485, 9.612], [0.846, 8.879, 5.309], [1.587, 4.835, 12.407], [8.918, 4.305, 6.298], [9.66, 1.647, 15.037], [3.406, 0.501, 22.562], [10.026, 7.498, 21.099], [5.892, 2.249, 20.799], [3.287, 5.797, 18.568], [5.889, 5.748, 20.806], [7.251, 0.872, 18.305], [1.993, 0.166, 18.471], [7.151, 3.417, 17.774], [3.955, 8.903, 16.549], [3.322, 8.796, 13.839], [0.64, 9.247, 20.806], [1.684, 4.206, 15.002], [0.638, 5.749, 20.812], [0.516, 7.365, 17.276], [5.745, 9.449, 12.012], [2.113, 2.25, 22.191], [5.615, 2.104, 18.332], [8.654, 3.998, 22.567], [8.615, 2.254, 20.603], [6.184, 10.293, 14.485], [2.131, 7.471, 18.388], [3.368, 2.256, 20.607], [9.945, 0.511, 18.966], [10.025, 3.999, 21.096], [2.05, 2.194, 18.745], [1.897, 4.315, 18.707], [3.969, 2.236, 15.546], [8.931, 2.237, 18.372], [5.89, 9.248, 20.804], [9.933, 7.404, 18.865], [9.704, 4.043, 19.006], [3.366, 9.247, 20.61], [3.404, 3.998, 22.565], [8.612, 5.748, 20.61], [2.112, 5.747, 22.196], [3.571, 9.176, 18.435], [3.528, 2.417, 17.455], [1.599, 9.535, 14.997], [2.111, 9.247, 22.194], [7.226, 0.253, 16.151], [8.654, 0.501, 22.557], [8.653, 7.498, 22.569], [7.361, 9.247, 22.192], [4.054, 5.794, 16.755], [10.029, 0.499, 21.09], [6.213, 3.997, 22.617], [3.363, 5.748, 20.609], [7.362, 2.25, 22.187], [3.403, 7.498, 22.564], [4.778, 0.499, 21.092], [6.215, 0.5, 22.617], [0.963, 3.997, 22.623], [3.947, 7.353, 15.171], [7.36, 5.747, 22.194], [7.39, 8.905, 16.921], [5.993, 5.027, 17.002], [0.966, 0.5, 22.617], [0.963, 7.501, 22.626], [6.212, 7.499, 22.619], [3.587, 3.18, 13.739], [4.67, 0.393, 18.986], [0.496, 9.35, 16.839], [4.775, 3.998, 21.092], [8.615, 9.245, 20.609], [4.91, 4.226, 18.795], [4.601, 7.473, 19.002], [0.641, 2.25, 20.804], [4.775, 7.496, 21.093], [5.418, 3.886, 15.459], [4.421, 10.36, 13.155], [7.697, 6.198, 17.191], [0.234, 8.56, 13.995], [4.712, 5.65, 12.376], [2.032, 5.523, 11.082], [4.875, 4.261, 14.048], [0.521, 10.31, 18.086], [9.755, 3.292, 14.995], [10.198, 5.862, 14.326], [5.969, 6.921, 15.654], [6.983, 0.794, 13.587], [7.9, 9.512, 18.884], [5.617, 1.442, 16.405], [3.235, 0.608, 14.834], [0.442, 4.16, 18.017], [1.963, 7.463, 15.66], [5.739, 4.365, 12.754], [8.785, 5.807, 18.76]]}, "run_times": ["melt and quench of 2 cells with the learned potential PET-MAD, 64 runs (159 atoms): 2,230 to 5,603 s each on 4 vCPUs (AMD EPYC, Intel Xeon).", "r²SCAN relaxation, 128 runs (159 atoms): 107 to 1,411 s each on 16 vCPUs (AMD EPYC, Intel Xeon).", "HSE06 single point, 4 runs (159 atoms): 487 to 757 s each on 16 vCPUs (AMD EPYC, Intel Xeon)."]}